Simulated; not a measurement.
{"formula": "Mg3CrN3", "space_group": "Cmcm", "property": "electronic permittivity and Born charges", "method": {"name": "HSE06 perturbation theory, with the ions held, on the structure from r²SCAN, in its magnetic order", "program": "dft", "known_error": "In our tests of HSE06 on 15 magnetic insulators, beside four in which it gave no value or didn't finish, the electronic permittivity was typically 6% from the measured one, and no crystal's mean error was much over 10%, except in two compounds of Eu, whose values were 20 and 51% too high."}, "notes": ["The indices and the reflectance, at normal incidence, hold well below the gap and above the vibrations, and the polarisability is by Clausius and Mossotti's relation. A single permittivity is a mean over directions, and the single index and the reflectance follow from the mean electronic permittivity. The principal indices are listed lowest first, and the birefringence is their spread.", "Tensors have x along a and y in the plane of a and b, and a Born tensor is that of the atom at its site's listed position, with a row for each direction of the field. An element's sites are numbered in the structure's order.", "The remaining notes are on the crystal's structure and ground state.", "r²SCAN can choose the wrong magnetic order, or give one to a crystal that really has none."], "caution": "Some of these results are doubtful; see the notes after them.", "values": {"electronic_permittivity": 7.46, "refractive_index": 2.73, "principal_refractive_indices": [2.36, 2.561, 3.203], "birefringence": 0.843, "reflectance_below_the_gap": 0.215, "electronic_polarisability_Å3_per_formula_unit": 13.2, "electronic_permittivity_tensor": [[6.56, 0, 0], [0, 5.57, 0], [0, 0, 10.3]], "born_charges_e": [{"site": "Mg1", "mean": 2.6, "tensor": [[2.97, 0, 0], [0, 2.37, 0], [0, 0, 2.47]]}, {"site": "Mg2", "mean": 2.17, "tensor": [[1.87, -0.82, 0], [-0.4, 2.1, 0], [0, 0, 2.56]]}, {"site": "Cr", "mean": 0.46, "tensor": [[4.34, 0, 0], [0, 1.73, 0], [0, 0, -4.7]]}, {"site": "N1", "mean": -2.64, "tensor": [[-2.89, 0, 0], [0, -3.85, 0], [0, 0, -1.17]]}, {"site": "N2", "mean": -2.39, "tensor": [[-4.08, 0.51, 0], [0.74, -2.22, 0], [0, 0, -0.86]]}]}, "structure": {"cell": {"a": 7.782, "b": 9.558, "c": 4.365}, "sites": [["Mg", "4c", 0, 0.1046, 0.25], ["Mg", "8g", 0.2251, 0.387, 0.25], ["Cr", "4c", 0, 0.6875, 0.25], ["N", "4c", 0, 0.8793, 0.25], ["N", "8g", 0.2066, 0.6167, 0.25]], "relaxed_in": "r²SCAN", "starting_structure": "a guess, made by putting other elements into another crystal's structure, and relaxing or resizing it with learned potentials"}, "ground_state": {"method": "r²SCAN", "program": "dft", "energy_above_hull_meV_per_atom": 88, "magnetic_order": "antiferromagnetic"}, "notes_on_the_results": {"notes": ["Those differ slightly, which adds to the error of any difference between the runs, and can by itself fail a check.", "The field's first k-mesh was too coarse, so HSE06's response is from a finer one.", "Where the gap without exact exchange is narrow or closed, as it is here, HSE06's electronic permittivity can be far off.", "The structure's stability wasn't tested in HSE06. In r²SCAN a vibration at Γ is imaginary, at 38i cm⁻¹.", "The remaining notes are on the crystal's structure and ground state.", "Learned potentials relaxed some other structures of this formula and put them higher, and DFT didn't calculate them, so one may still be lower.", "Without a U, the gap in r²SCAN of a compound with moments on an open d shell can be several times too narrow."]}, "run_times": {"this_property": ["HSE06 single point (28 atoms, 45 k-points, spin-polarised): 1.7 min on 16 vCPUs (Intel Xeon).", "HSE06 DFPT permittivity and Born charges with their ground state (28 atoms, 45 k-points, spin-polarised): 1.8 h on 32 vCPUs (Intel Xeon).", "PBEsol+U single point, 2 runs (28 atoms, 36 k-points, spin-polarised): 15 to 16 s each on 4 vCPUs (Intel Xeon).", "PBEsol+U single point (28 atoms, 120 k-points, spin-polarised): 19 s on 16 vCPUs (Intel Xeon).", "PBEsol+U search for the lowest filling of the orbitals (28 atoms, 8 k-points, spin-polarised, light settings): 64 s on 4 vCPUs (Intel Xeon).", "PBEsol+U single point with band energies, 2 runs (28 atoms, 120 k-points, spin-polarised): 16 s (bands at 8 k-points) and 49 s (bands at 103 k-points) on 16 vCPUs (Intel Xeon).", "HSE06 DFPT permittivity and Born charges with their ground state (28 atoms, 108 k-points, further k-points of its own for the field's response, spin-polarised): 3.1 h on 32 vCPUs (Intel Xeon).", "Together these used 157 vCPU-hours."]}}